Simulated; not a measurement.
{"material": "amorphous SiO₂/largely crystalline HfO₂ with an oxide layer of 50% Be and 50% Ti", "family": "dipole layers between amorphous silica and largely crystalline hafnia", "design": {"dopant": "Ti", "codopant": "Be", "share": 50}, "added_cations_1e14_per_cm2": {"Be": 3.63, "Ti": 3.63}, "method": "Learned potentials made this structure. NEP89 quenched the two films, and PET-MAD relaxed them, and then, with every mass set to 25 u, melted the middle of the stack at 5000 K, held it at 3200 K for 4.5 ps, cooled it to 1400 K in 9 ps and then to 100 K, and relaxed it. r²SCAN at 500 eV (PAW, Γ point, dipole correction) then relaxed it for up to 12 steps, towards 0.12 eV/Å. Atoms tagged 0 stayed where the potentials put them, and those tagged 2 moved as one body. The undoped stacks' and crystalline oxides' values were calculated beforehand in the DFT code, with the same PAW files. A threshold shift is the vacuum step of a blank, which is the same stack with a layer of HfO₂, less this stack's.", "check_against_measurements": "This method missed its check: for six elements, differences between mean shifts were 0.32 V off, where 0.25 was allowed and predicting no change gives 0.44. That supports a large change's direction, and not its size. The other quantities are unchecked. No measured shift was compared for Be. Measured with Ti alone, in other stacks: about +0.25 V for 1 nm of its oxide (Maeng et al., Applied Physics Letters 96, 082905, 2010).", "limits": "There is no silicon channel, gate metal or fixed charge, and the layer was put at the interface by hand. The potentials have no explicit long-range electrostatics. PET-MAD's energies favour large dipoles more than r²SCAN's do, so it probably exaggerates differences between layers. The slab's free faces can set its gap. The melt's height is fixed by an assumed volume for each oxide, which the added thickness mostly repeats.", "note": "This is one small glass. Its step scatters from glass to glass by 0.6 to 1.2 V, depending on the layer, so only the mean of many is a prediction. A state's shares are as the DFT code divides it among the atoms, and another division would give other shares.", "zero_of_the_shifts": "The blank only adds HfO₂ to HfO₂, which should shift nothing, yet its vacuum step lies 0.26 ± 0.05 V from that of the stack with no layer, for an unknown cause. So the zero of these shifts is unsure by about that much, and those from the blank were mostly more negative than the measured ones.", "threshold_shift_of_all_cells_V": {"mean": 0.081, "standard_error": 0.068, "cells": 128, "mean_from_the_stack_with_no_layer": 0.345}, "r2SCAN": {"vacuum_step_hafnia_less_silica_eV": -1.453, "slab_gap_eV": 3.196, "highest_filled_state_shares": {"O": 0.95, "Si": 0.03, "Hf": 0.0, "Ti": 0.0, "Be": 0.02}, "lowest_empty_state_shares": {"O": 0.2, "Si": 0.0, "Hf": 0.03, "Ti": 0.77, "Be": 0.0}, "threshold_shift_V": 0.485, "largest_force_left_eV_per_angstrom": 0.052, "dopants": {"Be": {"effective_coordination_number": 3.45, "oxygen_bond_angstrom": 1.592, "share_of_its_oxygens_on_Si": 0.4, "share_of_its_oxygens_on_Hf": 0.6}, "Ti": {"effective_coordination_number": 4.36, "oxygen_bond_angstrom": 1.849, "share_of_its_oxygens_on_Si": 0.33, "share_of_its_oxygens_on_Hf": 0.67}}, "Si_O_Si_bridges": 42, "oxygens_on_one_Si": 12, "O_O_bonds": 0}, "structure_from_the_learned_potentials": {"cell_angstrom": [10.5, 10.5, 29.0], "elements": "O O O Si O O Si O O Si Si Si O O Si Si O Si O Si O Si Si Si O O Si O Si O O O Si Si O O Si O O Si O O Si O O O O O O O O O O Si O Si Si O O Si O O O O O O O O Si O O O O Hf Hf O O O O O O O O Hf Hf O O Hf O O O Hf O O O O Hf Hf O O O O Hf O Hf O O O Hf O Hf Hf O O O O O Hf Hf Hf O O O Hf Hf O O Hf O Hf O O O Hf O Hf O O O O Hf O Hf O O Ti O Ti O O O Ti O Be O Be O O Be O O O Be Ti", "tags": "01101111001111000100001000001101110101111011110100001100111001111000101021211221222121121211111111222211122221221211122112212211122222112112221111111111111111111111", "positions_angstrom": [[9.99, 1.163, 5.661], [6.68, 0.919, 11.248], [5.11, 3.385, 14.981], [6.334, 0.602, 7.451], [10.429, 8.564, 9.569], [6.734, 3.794, 17.796], [9.221, 2.609, 14.134], [0.719, 9.38, 11.656], [8.33, 4.993, 8.153], [7.31, 4.896, 9.418], [10.399, 1.804, 9.556], [3.981, 8.988, 9.788], [8.43, 9.462, 10.973], [0.06, 3.069, 10.547], [10.016, 8.405, 8.042], [2.273, 7.023, 7.271], [2.165, 5.665, 6.373], [6.316, 6.107, 11.979], [5.89, 4.426, 8.737], [10.462, 2.546, 6.45], [2.137, 4.033, 8.442], [7.879, 7.685, 6.228], [4.054, 3.828, 11.817], [8.198, 4.75, 6.537], [9.816, 9.944, 7.541], [5.176, 10.099, 6.899], [4.969, 8.501, 7.121], [7.59, 0.715, 6.432], [5.079, 0.758, 11.408], [6.96, 6.135, 10.453], [8.616, 7.689, 7.665], [4.47, 2.263, 11.54], [9.288, 3.579, 11.427], [9.648, 8.887, 11.909], [2.608, 6.528, 8.796], [8.008, 3.832, 10.449], [9.007, 10.452, 6.216], [3.198, 3.784, 13.196], [3.18, 4.542, 10.68], [7.748, 0.252, 10.24], [4.817, 10.173, 12.616], [3.49, 7.952, 6.676], [4.467, 8.553, 12.634], [7.413, 5.859, 13.158], [8.929, 1.26, 9.888], [6.805, 1.742, 16.336], [8.546, 9.016, 5.464], [8.998, 2.443, 12.543], [6.987, 0.029, 8.816], [0.841, 7.789, 7.32], [8.214, 6.169, 5.694], [1.482, 3.083, 6.089], [3.75, 8.234, 11.198], [3.64, 4.021, 14.729], [6.249, 7.796, 6.383], [5.566, 3.624, 7.338], [2.146, 5.183, 9.608], [5.757, 7.558, 12.458], [0.994, 0.666, 9.817], [2.477, 4.132, 6.858], [10.492, 2.224, 8.033], [9.115, 1.103, 14.796], [4.501, 0.011, 10.078], [2.446, 9.177, 9.291], [5.317, 4.83, 12.047], [5.664, 2.043, 7.651], [4.088, 3.887, 6.71], [4.992, 8.235, 8.71], [1.108, 9.588, 10.087], [6.736, 4.058, 6.29], [0.807, 5.688, 10.291], [9.41, 3.754, 6.107], [3.582, 0.421, 21.522], [6.786, 9.074, 18.201], [2.169, 5.678, 22.007], [7.966, 3.512, 14.659], [4.55, 2.449, 18.793], [8.79, 2.179, 23.487], [8.792, 9.175, 23.488], [0.928, 8.363, 15.143], [1.054, 0.428, 21.722], [6.305, 3.93, 21.722], [0.732, 9.179, 23.534], [3.23, 3.932, 19.341], [10.086, 0.428, 23.114], [9.69, 4.944, 12.218], [1.676, 4.388, 18.146], [2.17, 9.178, 22.007], [2.366, 2.121, 19.924], [8.791, 5.68, 23.489], [9.518, 9.48, 16.227], [9.128, 3.925, 19.386], [1.02, 5.94, 15.769], [8.202, 7.433, 17.8], [7.619, 5.57, 19.771], [3.204, 7.596, 17.267], [3.592, 7.372, 19.17], [6.39, 1.852, 18.37], [8.833, 7.422, 21.53], [3.54, 9.176, 23.48], [8.834, 0.423, 21.531], [0.732, 2.179, 23.535], [10.034, 7.34, 16.268], [2.935, 0.475, 17.362], [2.677, 7.214, 15.432], [6.306, 0.43, 21.722], [3.58, 3.925, 21.524], [1.052, 3.928, 21.719], [4.833, 7.428, 23.109], [10.241, 5.542, 19.863], [7.422, 9.179, 22.015], [2.168, 2.179, 22.007], [7.826, 9.126, 19.909], [5.98, 2.178, 23.535], [5.584, 7.616, 18.725], [4.635, 5.326, 18.764], [10.158, 2.229, 19.489], [4.833, 0.427, 23.107], [10.086, 3.927, 23.113], [9.396, 0.437, 19.588], [2.622, 3.214, 15.728], [1.055, 7.427, 21.721], [6.307, 7.43, 21.724], [0.577, 4.024, 16.409], [4.833, 3.928, 23.108], [5.98, 5.678, 23.536], [6.724, 5.591, 16.005], [6.508, 5.806, 18.128], [5.451, 0.013, 18.769], [7.42, 2.179, 22.014], [3.538, 2.176, 23.478], [3.54, 5.679, 23.479], [0.733, 5.677, 23.534], [10.086, 7.427, 23.113], [10.392, 9.265, 19.53], [9.441, 7.49, 19.498], [3.582, 7.424, 21.522], [7.605, 2.226, 19.884], [0.395, 7.023, 18.086], [8.831, 3.926, 21.531], [7.421, 5.679, 22.016], [5.98, 9.18, 23.535], [3.471, 0.54, 19.253], [3.608, 8.192, 13.934], [9.634, 7.261, 12.023], [7.999, 0.248, 16.105], [0.613, 1.963, 16.886], [2.056, 1.426, 16.114], [9.399, 9.429, 13.402], [1.497, 0.498, 14.642], [9.429, 4.397, 17.439], [0.024, 9.962, 14.707], [2.347, 5.888, 19.885], [8.993, 6.167, 13.11], [9.002, 6.514, 14.757], [10.39, 6.047, 11.36], [0.041, 3.361, 14.584], [3.683, 5.568, 15.098], [1.007, 5.708, 18.901], [8.082, 0.379, 18.005], [6.816, 9.456, 16.183], [2.84, 9.162, 19.768], [7.548, 6.012, 14.74], [6.653, 3.644, 15.836]]}, "structure_after_r2SCAN": {"cell_angstrom": [10.5, 10.5, 29.0], "elements": "O O O Si O O Si O O Si Si Si O O Si Si O Si O Si O Si Si Si O O Si O Si O O O Si Si O O Si O O Si O O Si O O O O O O O O O O Si O Si Si O O Si O O O O O O O O Si O O O O Hf Hf O O O O O O O O Hf Hf O O Hf O O O Hf O O O O Hf Hf O O O O Hf O Hf O O O Hf O Hf Hf O O O O O Hf Hf Hf O O O Hf Hf O O Hf O Hf O O O Hf O Hf O O O O Hf O Hf O O Ti O Ti O O O Ti O Be O Be O O Be O O O Be Ti", "tags": "01101111001111000100001000001101110101111011110100001100111001111000101021211221222121121211111111222211122221221211122112212211122222112112221111111111111111111111", "positions_angstrom": [[9.99, 1.163, 5.661], [6.709, 0.906, 11.25], [5.175, 3.358, 14.97], [6.334, 0.602, 7.451], [10.436, 8.564, 9.567], [6.824, 3.818, 17.76], [9.29, 2.61, 14.111], [0.712, 9.384, 11.656], [8.33, 4.993, 8.153], [7.31, 4.896, 9.418], [10.414, 1.793, 9.551], [3.992, 8.987, 9.794], [8.423, 9.431, 10.953], [0.081, 3.065, 10.53], [10.016, 8.405, 8.042], [2.273, 7.023, 7.271], [2.165, 5.665, 6.373], [6.337, 6.117, 11.964], [5.89, 4.426, 8.737], [10.462, 2.546, 6.45], [2.137, 4.033, 8.442], [7.879, 7.685, 6.228], [4.081, 3.828, 11.795], [8.198, 4.75, 6.537], [9.816, 9.944, 7.541], [5.176, 10.099, 6.899], [4.969, 8.501, 7.121], [7.59, 0.715, 6.432], [5.107, 0.76, 11.402], [6.982, 6.146, 10.44], [8.616, 7.689, 7.665], [4.515, 2.274, 11.499], [9.309, 3.574, 11.407], [9.641, 8.873, 11.896], [2.608, 6.528, 8.796], [8.019, 3.831, 10.442], [9.007, 10.452, 6.216], [3.25, 3.741, 13.184], [3.179, 4.545, 10.681], [7.762, 0.236, 10.23], [4.841, 10.184, 12.622], [3.49, 7.952, 6.676], [4.512, 8.562, 12.629], [7.432, 5.854, 13.14], [8.954, 1.233, 9.893], [6.904, 1.752, 16.331], [8.546, 9.016, 5.464], [9.042, 2.434, 12.525], [6.987, 0.029, 8.816], [0.841, 7.789, 7.32], [8.214, 6.169, 5.694], [1.482, 3.083, 6.089], [3.77, 8.238, 11.208], [3.703, 3.983, 14.711], [6.249, 7.796, 6.383], [5.566, 3.624, 7.338], [2.148, 5.181, 9.604], [5.809, 7.582, 12.429], [1.019, 0.664, 9.813], [2.477, 4.132, 6.858], [10.492, 2.224, 8.033], [9.198, 1.107, 14.77], [4.518, 0.004, 10.084], [2.458, 9.169, 9.303], [5.331, 4.847, 12.024], [5.664, 2.043, 7.651], [4.088, 3.887, 6.71], [4.992, 8.235, 8.71], [1.116, 9.586, 10.089], [6.736, 4.058, 6.29], [0.802, 5.688, 10.269], [9.41, 3.754, 6.107], [3.773, 0.456, 21.504], [6.921, 9.099, 18.185], [2.36, 5.713, 21.989], [8.042, 3.52, 14.643], [4.69, 2.473, 18.755], [8.981, 2.214, 23.469], [8.983, 9.21, 23.47], [0.979, 8.314, 15.083], [1.245, 0.463, 21.704], [6.496, 3.964, 21.704], [0.923, 9.214, 23.516], [3.369, 3.955, 19.307], [10.277, 0.462, 23.096], [9.711, 4.932, 12.208], [1.801, 4.401, 18.113], [2.361, 9.213, 21.989], [2.535, 2.151, 19.911], [8.982, 5.714, 23.471], [9.602, 9.461, 16.19], [9.313, 3.936, 19.394], [1.083, 5.913, 15.742], [8.326, 7.448, 17.764], [7.783, 5.604, 19.742], [3.272, 7.571, 17.241], [3.726, 7.388, 19.127], [6.535, 1.886, 18.356], [9.024, 7.457, 21.512], [3.731, 9.211, 23.462], [9.025, 0.458, 21.513], [0.923, 2.214, 23.517], [10.092, 7.314, 16.238], [3.031, 0.462, 17.368], [2.734, 7.182, 15.411], [6.497, 0.465, 21.704], [3.772, 3.96, 21.506], [1.244, 3.963, 21.701], [5.024, 7.463, 23.091], [10.409, 5.562, 19.853], [7.613, 9.214, 21.997], [2.359, 2.214, 21.988], [7.98, 9.154, 19.886], [6.171, 2.213, 23.517], [5.704, 7.643, 18.658], [4.775, 5.354, 18.758], [10.33, 2.239, 19.496], [5.024, 0.462, 23.089], [10.277, 3.962, 23.095], [9.542, 0.455, 19.553], [2.688, 3.17, 15.707], [1.246, 7.462, 21.703], [6.498, 7.464, 21.706], [0.675, 4.002, 16.39], [5.024, 3.963, 23.09], [6.171, 5.712, 23.518], [6.789, 5.598, 15.982], [6.646, 5.819, 18.106], [5.6, 0.046, 18.759], [7.611, 2.214, 21.996], [3.73, 2.211, 23.459], [3.732, 5.714, 23.461], [0.924, 5.712, 23.516], [10.277, 7.462, 23.095], [10.534, 9.282, 19.504], [9.582, 7.5, 19.468], [3.774, 7.459, 21.504], [7.773, 2.265, 19.857], [0.502, 7.024, 18.042], [9.022, 3.961, 21.513], [7.612, 5.714, 21.998], [6.171, 9.215, 23.517], [3.631, 0.567, 19.233], [3.677, 8.175, 13.934], [9.643, 7.249, 11.999], [8.09, 0.258, 16.073], [0.688, 1.933, 16.869], [2.131, 1.379, 16.103], [9.39, 9.404, 13.392], [1.559, 0.454, 14.632], [9.534, 4.384, 17.428], [0.087, 9.918, 14.663], [2.486, 5.91, 19.858], [9.015, 6.158, 13.088], [9.055, 6.493, 14.723], [10.393, 6.038, 11.344], [0.112, 3.359, 14.561], [3.732, 5.53, 15.078], [1.154, 5.727, 18.866], [8.223, 0.401, 17.966], [6.901, 9.471, 16.172], [3.01, 9.186, 19.756], [7.599, 5.996, 14.717], [6.722, 3.64, 15.818]]}, "run_times": ["melt and quench of 2 cells with the learned potential PET-MAD, 64 runs (164 atoms): 2,217 to 6,527 s each on 4 vCPUs (AMD EPYC, Intel Xeon).", "r²SCAN relaxation, 128 runs (164 atoms): 104 to 839 s each on 16 vCPUs (AMD EPYC, Intel Xeon).", "HSE06 single point, 4 runs (164 atoms): 380 to 562 s each on 16 vCPUs (AMD EPYC)."]}